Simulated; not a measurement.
{"formula": "Mg3(PO4)2", "space_group": "P2_1/c", "property": "relaxed structure and ground state", "method": {"name": "PBE+D3", "program": "dft", "in_general": "The crystal is relaxed with density functional theory in a plane-wave PAW code, using PBE+D3, with spin. That is PBE, a GGA functional, with the D3(BJ) correction for dispersion forces. DFT starts from a learned potential's guess (PET-MAD or PET-OMat) where that lies near the starting structure, and from the starting structure too where the guess goes far. A few collinear magnetic orders are tried wherever a moment survives, and the relaxation keeps the starting symmetry unless such an order lowers it. All this is at 0 K, for perfectly ordered crystals, without zero-point energy, spin–orbit coupling or a Hubbard U."}, "structure": {"cell": {"a": 5.105, "b": 8.243, "c": 8.871, "beta": 121.23}, "sites": [["Mg", "2a", 0, 0, 0], ["Mg", "4e", 0.0103, 0.143, 0.608], ["P", "4e", 0.3392, 0.6953, 0.3026], ["O", "4e", 0.1854, 0.6342, 0.7411], ["O", "4e", 0.1933, 0.5748, 0.1455], ["O", "4e", 0.2651, 0.6449, 0.4446], ["O", "4e", 0.3126, 0.1987, 0.1219]], "relaxed_in": "PBE+D3", "starting_structure": "a measured one from the Crystallography Open Database", "before_relaxation": {"space_group": "P2_1/c", "cell": {"a": 5.071, "b": 8.282, "c": 8.832, "beta": 120.93}, "sites": [["Mg", "2a", 0, 0, 0], ["Mg", "4e", 0.0175, 0.1432, 0.6095], ["P", "4e", 0.3359, 0.6946, 0.3004], ["O", "4e", 0.1878, 0.6371, 0.7408], ["O", "4e", 0.1914, 0.5759, 0.1455], ["O", "4e", 0.2599, 0.6446, 0.4411], ["O", "4e", 0.3226, 0.1995, 0.1262]]}}, "values": {"volume_Å3_per_atom": 12.28, "density_g_per_cm3": 2.73, "formation_energy_eV_per_atom": -2.66, "band_gap_eV": 5.27, "least_direct_gap_eV": 5.31, "magnetic_order": "none"}, "measured": ["Measured at 296 K: a = 5.071 Å, b = 8.282 Å, c = 8.832 Å and β = 120.93° (Hong et al., Acta Crystallographica C, 2010; COD 2017953). The relaxed volume is 0.3% larger. In the measured cell, the relaxed fractional coordinates put every atom within 0.05 Å of its measured place."], "notes_on_the_results": {"notes": ["Relaxed Mg₃(PO₄)₂: space group P2_1/c, 26 atoms in the primitive cell, 12.28 Å³ per atom, 2.73 g/cm³", "Neighbours: Mg1 has 6 O (2 at 2.05, 2 at 2.14 and 2 at 2.15 Å) [MgO₆ octahedron, angles 81 to 99°]. Mg2 has 5 O at 1.97 to 2.14 Å. P has 4 O (1 at 1.54, 2 at 1.55 and 1 at 1.56 Å). O1, O2, O3 and O4 have 1 P at 1.54 to 1.56 Å and 2 Mg at 1.97 to 2.15 Å. The shortest Mg–Mg distance is 3.01 Å.", "Formation energy: −2.660 eV per atom, from hcp Mg (space group P6_3/mmc), black P (space group Cmce; measured enthalpies usually start from red P or else from white P, which lies higher) and O₂ molecules.", "Magnetism: no moments survive from a start with parallel spins.", "Band gap (PBE+D3): 5.27 eV, indirect, from a point near k = (0, 0, 0.35) to Γ. At their nearest, the two edges' k-points lie 0.29 Å⁻¹ apart. The least direct gap is 5.31 eV, at Γ. Here k is in the reciprocal axes of the conventional cell."]}, "run_times": {"this_calculation": ["PBE+D3 single point (26 atoms, 36 k-points, spin-polarised): 21 s on 4 vCPUs (AMD EPYC).", "PBE+D3 single point (26 atoms, 144 k-points): 9 s on 16 vCPUs (Intel Xeon).", "PBE+D3 relaxation (26 atoms, 36 k-points, 7 steps): 10 s on 16 vCPUs (Intel Xeon).", "PBE+D3 single point with band energies (26 atoms, 36 k-points, bands at 86 k-points): 9 s on 16 vCPUs (Intel Xeon).", "PBE+D3 single point with band energies (26 atoms, 36 k-points, bands at 21 k-points): 10 s on 4 vCPUs (AMD EPYC).", "s-dftd3, D3 dispersion energies at several volumes (26 atoms): 1 s on 4 vCPUs (AMD EPYC).", "Together these used 9.6 vCPU-minutes."]}}